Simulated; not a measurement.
{"material": "amorphous SiO₂/largely crystalline HfO₂ with an oxide layer of 50% Dy and 50% La", "family": "dipole layers between amorphous silica and largely crystalline hafnia", "design": {"dopant": "La", "codopant": "Dy", "share": 50}, "added_cations_1e14_per_cm2": {"Dy": 3.63, "La": 3.63}, "method": "Learned potentials made this structure. NEP89 quenched the two films, and PET-MAD relaxed them, and then, with every mass set to 25 u, melted the middle of the stack at 5000 K, held it at 3200 K for 4.5 ps, cooled it to 1400 K in 9 ps and then to 100 K, and relaxed it. r²SCAN in our DFT code at 500 eV (PAW, Γ point, dipole correction) then relaxed it for up to 12 steps, towards 0.12 eV/Å. Atoms tagged 0 stayed where the potentials put them, and those tagged 2 moved as one body. The undoped stacks' and crystalline oxides' values were calculated beforehand in our DFT code, with the same PAW files. A threshold shift is the vacuum step of a blank, which is the same stack with a layer of HfO₂, less this stack's. The learned potential is poor for open 4f shells, so it melted Y in place of Dy, and only the DFT relaxation tells the two apart. There Dy is trivalent, with its 4f electrons held in the core, so their levels are left out of the gap.", "check_against_measurements": "This method missed its check: for six elements, differences between mean shifts were 0.32 V off, where 0.25 was allowed and predicting no change gives 0.44. That supports a large change's direction, and not its size. The other quantities are unchecked. Measured with Dy alone, in other stacks: about −0.25 V from a 1 nm cap, of which an unknown share reached the interface (Van Elshocht et al., Journal of Vacuum Science and Technology B 27, 209, 2009).", "limits": "There is no silicon channel, gate metal or fixed charge, and the layer was put at the interface by hand. The potentials have no explicit long-range electrostatics. PET-MAD's energies favour large dipoles more than r²SCAN's do, so it probably exaggerates differences between layers. The slab's free faces can set its gap. The melt's height is fixed by an assumed volume for each oxide, which the added thickness mostly repeats.", "note": "This is one small glass. Its step scatters from glass to glass by 0.6 to 1.2 V, depending on the layer, so only the mean of many is a prediction. A state's shares are as our DFT code divides it among the atoms, and another division would give other shares.", "caution": "Some of these results are doubtful; see the notes after them.", "zero_of_the_shifts": "The blank only adds HfO₂ to HfO₂, which should shift nothing, yet its vacuum step lies 0.26 ± 0.05 V from that of the stack with no layer, for an unknown cause. So the zero of these shifts is unsure by about that much, and those from the blank were mostly more negative than the measured ones.", "threshold_shift_of_all_cells_V": {"mean": -0.479, "standard_error": 0.073, "cells": 128, "mean_from_the_stack_with_no_layer": -0.215}, "r2SCAN": {"vacuum_step_hafnia_less_silica_eV": -0.076, "slab_gap_eV": 3.762, "highest_filled_state_shares": {"O": 0.96, "Si": 0.0, "Hf": 0.04, "Dy": 0.0, "La": 0.0}, "lowest_empty_state_shares": {"O": 0.61, "Si": 0.3, "Hf": 0.01, "Dy": 0.03, "La": 0.05}, "threshold_shift_V": -0.89, "largest_force_left_eV_per_angstrom": 0.082, "dopants": {"Dy": {"effective_coordination_number": 4.86, "oxygen_bond_angstrom": 2.246, "share_of_its_oxygens_on_Si": 0.5, "share_of_its_oxygens_on_Hf": 0.6}, "La": {"effective_coordination_number": 5.69, "oxygen_bond_angstrom": 2.446, "share_of_its_oxygens_on_Si": 0.48, "share_of_its_oxygens_on_Hf": 0.57}}, "Si_O_Si_bridges": 37, "oxygens_on_one_Si": 23, "O_O_bonds": 0}, "HSE06_on_that_structure": {"vacuum_step_hafnia_less_silica_eV": -0.116, "slab_gap_eV": 4.679}, "structure_from_the_learned_potentials": {"cell_angstrom": [10.5, 10.5, 29.0], "elements": "O Si Si Si O O O Si O O O O O O O Si O O Si Si O O Si O O Si O O Si O Si O Si O Si O O O Si O O O O O Si Si O O O Si O O O O Si O O Si O O O O O Si O Si O Si Si Si O O O O Hf O O O Hf Hf O Hf O Hf Hf O O Hf O O O O Hf O O O O Hf Hf O O O Hf O O Hf O O O O Hf O Hf Hf O O Hf Hf Hf O O O O O O O O O Hf O O Hf Hf Hf Hf O O O O Hf O O O O Dy O O La O O O O O La O Dy La Dy O La O O Dy O", "tags": "00010101100101010011101101110001011110000001000010010101011110101100010112121211111222221212111212222222112122211212121121221211112122121122211111111111111111111111", "positions_angstrom": [[7.743, 0.365, 5.375], [9.655, 6.299, 7.993], [7.18, 1.645, 6.25], [8.051, 6.64, 10.612], [1.966, 5.513, 5.577], [2.473, 3.358, 9.518], [10.245, 7.582, 7.208], [2.675, 9.533, 10.131], [9.825, 8.671, 13.537], [6.762, 8.245, 5.18], [7.498, 1.3, 7.828], [2.543, 0.688, 10.429], [8.402, 5.485, 7.343], [5.348, 7.979, 15.664], [0.429, 5.288, 7.915], [5.827, 1.547, 15.751], [3.124, 0.401, 6.601], [3.268, 7.054, 7.339], [0.434, 3.292, 16.565], [4.088, 1.611, 13.466], [6.692, 7.517, 10.342], [9.973, 4.476, 5.623], [5.073, 7.56, 10.545], [4.266, 8.969, 10.295], [5.882, 6.712, 7.168], [7.34, 3.873, 11.633], [8.664, 7.021, 12.073], [7.167, 10.168, 9.924], [1.796, 0.036, 7.471], [5.55, 1.588, 6.05], [4.544, 6.226, 7.926], [5.298, 10.478, 15.65], [3.195, 3.532, 8.018], [9.2, 6.82, 9.469], [9.697, 1.985, 11.674], [8.214, 2.514, 11.197], [9.941, 2.375, 13.225], [1.057, 1.199, 8.366], [6.973, 10.341, 8.377], [4.412, 6.795, 5.041], [4.245, 4.676, 7.543], [9.366, 8.758, 5.189], [4.045, 2.17, 8.126], [5.808, 3.541, 11.423], [7.913, 9.271, 5.769], [8.308, 4.665, 5.946], [7.144, 5.593, 5.142], [2.264, 9.379, 8.516], [3.048, 0.411, 13.728], [2.872, 6.86, 5.761], [5.365, 10.351, 8.019], [4.537, 6.363, 9.54], [7.734, 9.245, 7.418], [1.854, 8.816, 11.329], [6.051, 6.814, 5.556], [0.441, 2.372, 10.717], [7.751, 3.126, 5.92], [8.375, 7.956, 13.452], [7.13, 8.949, 13.117], [0.612, 2.132, 17.97], [10.257, 4.357, 15.228], [1.903, 3.441, 7.006], [7.738, 5.064, 10.608], [0.908, 4.65, 6.483], [3.342, 2.925, 12.925], [4.994, 9.205, 16.662], [0.64, 10.018, 6.5], [0.274, 8.526, 6.009], [4.538, 0.976, 7.168], [1.653, 1.904, 9.742], [1.712, 7.989, 5.371], [5.906, 9.478, 17.966], [3.789, 5.39, 16.34], [2.208, 5.804, 22.138], [10.223, 2.188, 19.822], [10.181, 2.309, 21.931], [3.411, 9.027, 17.046], [2.209, 9.305, 22.141], [7.304, 0.98, 18.508], [0.191, 5.729, 19.296], [8.33, 2.707, 18.837], [9.472, 6.023, 16.201], [8.141, 6.971, 14.762], [3.675, 9.304, 23.538], [6.339, 0.561, 22.436], [7.454, 2.312, 22.139], [4.927, 5.81, 21.954], [6.339, 7.558, 22.437], [3.392, 3.982, 19.106], [4.97, 0.558, 23.911], [5.846, 5.652, 17.94], [7.785, 4.061, 23.955], [2.252, 8.652, 19.219], [6.264, 3.981, 20.331], [3.964, 7.54, 19.487], [7.452, 9.31, 22.141], [0.815, 7.572, 20.253], [3.675, 2.303, 23.538], [8.932, 2.309, 23.519], [10.224, 7.559, 23.886], [7.783, 0.562, 23.954], [10.18, 5.808, 21.931], [3.674, 5.804, 23.536], [4.926, 9.309, 21.955], [8.773, 5.509, 19.642], [3.21, 4.192, 14.836], [2.527, 7.553, 23.955], [0.838, 9.362, 18.003], [2.527, 4.054, 23.954], [4.97, 7.555, 23.912], [1.095, 0.554, 22.419], [0.584, 10.0, 15.625], [10.17, 0.391, 17.181], [1.095, 4.054, 22.416], [1.924, 3.172, 15.971], [2.526, 0.553, 23.959], [8.637, 3.24, 14.674], [8.932, 5.808, 23.519], [1.608, 8.328, 16.208], [2.379, 5.295, 13.39], [10.225, 4.056, 23.887], [9.593, 7.097, 17.881], [10.222, 0.558, 23.887], [4.97, 4.057, 23.912], [1.986, 6.863, 18.006], [4.928, 2.311, 21.955], [6.352, 0.386, 20.199], [6.723, 7.838, 20.293], [5.244, 9.114, 19.865], [3.512, 10.255, 19.608], [2.209, 2.302, 22.14], [3.83, 5.698, 18.337], [1.094, 7.555, 22.416], [8.93, 9.308, 23.519], [7.278, 4.514, 18.871], [7.454, 5.809, 22.139], [2.387, 8.388, 14.306], [9.246, 0.366, 19.337], [7.785, 7.558, 23.953], [6.339, 4.06, 22.437], [10.18, 9.308, 21.931], [4.557, 2.284, 14.969], [1.238, 0.951, 20.328], [9.854, 2.101, 15.991], [4.209, 4.786, 12.013], [9.509, 0.383, 11.732], [0.754, 3.973, 20.224], [1.027, 7.026, 12.962], [5.0, 4.917, 14.03], [7.844, 4.636, 16.215], [7.806, 4.21, 13.139], [7.158, 1.858, 14.906], [5.966, 1.959, 17.308], [8.922, 8.515, 19.854], [8.26, 0.0, 17.061], [7.271, 0.305, 11.864], [0.802, 0.006, 13.377], [3.284, 2.034, 20.047], [0.074, 4.613, 17.567], [4.545, 8.991, 13.561], [4.663, 7.051, 12.016], [0.528, 6.911, 15.337], [6.03, 5.871, 15.648], [5.317, 0.814, 12.769]]}, "structure_after_r2SCAN": {"cell_angstrom": [10.5, 10.5, 29.0], "elements": "O Si Si Si O O O Si O O O O O O O Si O O Si Si O O Si O O Si O O Si O Si O Si O Si O O O Si O O O O O Si Si O O O Si O O O O Si O O Si O O O O O Si O Si O Si Si Si O O O O Hf O O O Hf Hf O Hf O Hf Hf O O Hf O O O O Hf O O O O Hf Hf O O O Hf O O Hf O O O O Hf O Hf Hf O O Hf Hf Hf O O O O O O O O O Hf O O Hf Hf Hf Hf O O O O Hf O O O O Dy O O La O O O O O La O Dy La Dy O La O O Dy O", "tags": "00010101100101010011101101110001011110000001000010010101011110101100010112121211111222221212111212222222112122211212121121221211112122121122211111111111111111111111", "positions_angstrom": [[7.743, 0.365, 5.375], [9.655, 6.299, 7.993], [7.18, 1.645, 6.25], [8.015, 6.613, 10.523], [1.966, 5.513, 5.577], [2.502, 3.38, 9.515], [10.245, 7.582, 7.208], [2.701, 9.553, 10.108], [9.773, 8.64, 13.368], [6.762, 8.245, 5.18], [7.498, 1.3, 7.828], [2.587, 0.706, 10.389], [8.402, 5.485, 7.343], [5.321, 7.918, 15.456], [0.429, 5.288, 7.915], [5.836, 1.466, 15.475], [3.124, 0.401, 6.601], [3.268, 7.054, 7.339], [0.459, 3.212, 16.315], [4.052, 1.589, 13.238], [6.695, 7.518, 10.192], [9.973, 4.476, 5.623], [5.099, 7.57, 10.488], [4.281, 8.971, 10.253], [5.882, 6.712, 7.168], [7.327, 3.824, 11.444], [8.582, 6.932, 12.0], [7.159, 10.156, 9.92], [1.796, 0.036, 7.471], [5.55, 1.588, 6.05], [4.544, 6.226, 7.926], [5.24, 10.424, 15.417], [3.195, 3.532, 8.018], [9.228, 6.831, 9.457], [9.685, 1.952, 11.5], [8.23, 2.501, 10.988], [9.888, 2.307, 13.06], [1.057, 1.199, 8.366], [6.973, 10.341, 8.377], [4.412, 6.795, 5.041], [4.245, 4.676, 7.543], [9.366, 8.758, 5.189], [4.045, 2.17, 8.126], [5.802, 3.472, 11.234], [7.913, 9.271, 5.769], [8.308, 4.665, 5.946], [7.144, 5.593, 5.142], [2.264, 9.379, 8.516], [2.986, 0.421, 13.535], [2.872, 6.86, 5.761], [5.365, 10.351, 8.019], [4.511, 6.354, 9.531], [7.734, 9.245, 7.418], [1.877, 8.822, 11.282], [6.051, 6.814, 5.556], [0.468, 2.419, 10.643], [7.751, 3.126, 5.92], [8.332, 7.918, 13.337], [7.094, 8.914, 13.008], [0.671, 2.076, 17.715], [10.239, 4.274, 14.994], [1.903, 3.441, 7.006], [7.693, 5.044, 10.43], [0.908, 4.65, 6.483], [3.337, 2.908, 12.68], [4.978, 9.151, 16.442], [0.64, 10.018, 6.5], [0.274, 8.526, 6.009], [4.538, 0.976, 7.168], [1.687, 1.914, 9.719], [1.712, 7.989, 5.371], [5.933, 9.433, 17.706], [3.817, 5.342, 16.105], [2.281, 5.73, 21.87], [10.282, 2.15, 19.564], [10.254, 2.234, 21.663], [3.4, 8.976, 16.86], [2.282, 9.23, 21.872], [7.361, 0.935, 18.257], [0.288, 5.677, 19.04], [8.395, 2.664, 18.562], [9.484, 5.938, 15.991], [8.112, 6.932, 14.639], [3.748, 9.229, 23.27], [6.412, 0.486, 22.168], [7.527, 2.237, 21.871], [5.0, 5.735, 21.686], [6.412, 7.484, 22.168], [3.468, 3.949, 18.855], [5.043, 0.483, 23.643], [5.896, 5.621, 17.686], [7.858, 3.986, 23.687], [2.329, 8.651, 19.006], [6.358, 3.922, 20.054], [4.018, 7.501, 19.246], [7.525, 9.235, 21.873], [0.902, 7.498, 20.006], [3.748, 2.228, 23.27], [9.004, 2.234, 23.251], [10.297, 7.484, 23.618], [7.856, 0.487, 23.686], [10.253, 5.733, 21.663], [3.747, 5.729, 23.268], [4.999, 9.234, 21.687], [8.848, 5.511, 19.332], [3.227, 4.169, 14.594], [2.6, 7.478, 23.686], [0.86, 9.31, 17.845], [2.6, 3.979, 23.686], [5.043, 7.48, 23.643], [1.168, 0.479, 22.151], [0.56, 9.867, 15.46], [10.205, 0.318, 16.988], [1.168, 3.979, 22.148], [1.931, 3.101, 15.671], [2.599, 0.479, 23.691], [8.601, 3.165, 14.498], [9.004, 5.733, 23.25], [1.579, 8.198, 16.055], [2.403, 5.275, 13.142], [10.298, 3.981, 23.619], [9.736, 7.076, 17.601], [10.295, 0.484, 23.618], [5.043, 3.983, 23.644], [2.027, 6.795, 17.772], [5.0, 2.236, 21.687], [6.445, 0.313, 19.942], [6.801, 7.774, 20.013], [5.325, 9.053, 19.61], [3.603, 10.228, 19.381], [2.282, 2.228, 21.872], [3.893, 5.658, 18.098], [1.167, 7.48, 22.148], [9.004, 9.233, 23.251], [7.353, 4.482, 18.597], [7.527, 5.734, 21.871], [2.362, 8.315, 14.165], [9.29, 0.339, 19.099], [7.858, 7.484, 23.685], [6.412, 3.985, 22.169], [10.253, 9.234, 21.663], [4.583, 2.253, 14.72], [1.296, 0.891, 20.056], [9.872, 2.01, 15.757], [4.213, 4.763, 11.783], [9.531, 0.356, 11.525], [0.828, 3.911, 19.964], [0.996, 6.973, 12.78], [5.015, 4.851, 13.788], [7.839, 4.54, 16.018], [7.807, 4.154, 12.95], [7.167, 1.687, 14.581], [6.046, 1.903, 17.015], [8.999, 8.458, 19.572], [8.305, -0.104, 16.849], [7.284, 0.298, 11.873], [0.739, 0.006, 13.28], [3.329, 1.99, 19.812], [0.116, 4.538, 17.316], [4.457, 8.971, 13.39], [4.734, 7.032, 11.947], [0.522, 6.804, 15.095], [6.036, 5.827, 15.415], [5.254, 0.763, 12.544]]}, "notes_on_the_results": {"known_limit": "Where our DFT code holds a lanthanide's 4f shell in the core, it uses pslibrary's PAW files with an added f projector. That projector was set by agreement with VASP, so a repeat in VASP isn't wholly independent. "}, "run_times": ["melt and quench of 2 cells with the learned potential PET-MAD, 64 runs (164 atoms): 2,774 to 5,912 s each on 4 vCPUs (AMD EPYC, Intel Xeon).", "r²SCAN relaxation in our DFT code, 128 runs (164 atoms): 111 to 2,070 s each on 16 vCPUs (AMD EPYC, Intel Xeon).", "HSE06 single point in our DFT code, 4 runs (164 atoms): 469 to 1,177 s each on 16 vCPUs (AMD EPYC, Intel Xeon)."]}